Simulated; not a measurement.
{"subject": "Diffusion of one Na adatom on bare TaC(100)", "series": ["Adatoms on bare TaC(100), in which the adatom changes", "Na adatoms on bare faces of compounds and semiconductors, in which the substrate changes"], "substrate": "The cell has Ta₃₆C₃₆ and one adatom, in 9.45 × 9.45 Å at 90°, and is 22.2 Å high. The slab was cut from the bulk crystal, with 4 atomic layers. The lowest 2 are held at the bulk's places. Its lattice constants are r²SCAN+rVV10's. The clean slab was relaxed in each semilocal method, also from one random shake, which found nothing lower by over 0.02 eV.", "method": {"r²SCAN+rVV10": "Plane-wave PAW in the DFT code, with a cutoff of 450 eV (the middle of a smooth one), 4 × 4 k-points shifted off Γ, Gaussian smearing of 0.15 eV extrapolated to zero, and a dipole correction. Sites and saddles were run without spin, unless a test of each found a lower magnetic state. Each site and saddle is converged to 0.03 eV/Å on DFT's own forces, and each saddle's DFT curvature along its path is negative or nearly zero, unless a doubt says otherwise. Forces had an SCF tolerance of 1e-6 eV an atom, which is looser than the default. Each energy had the default, and the program's search for lower electronic states.", "rev-vdW-DF2": "Converged in the same way in the same cell, with a cutoff of 420 eV. Its points began at r²SCAN+rVV10's, and it had no search of its own for other sites or paths.", "RPBE": "Converged in the same way in the same cell, with a cutoff of 420 eV. Its points began at r²SCAN+rVV10's, and it had no search of its own for other sites or paths.", "search": "The learned potential PET-MAD-S v1.6.0 and then PET-OMAD-S v1.0.0, corrected to this case's 16 r²SCAN+rVV10 points, proposed the structures. From 6 unlike places it found 1 site and traced 1 path between sites. Exchange with the surface's atoms isn't covered. Every energy here is DFT's, but which sites a saddle joins, and the stability of each point in other directions, rest on that corrected potential.", "left_out": "The energies have no zero-point or thermal part, and no spin–orbit coupling. The cell is neutral, and the surface has no defects but those named."}, "known_errors": ["Against 87 measured barriers on flat faces, mostly of metals, r²SCAN+rVV10's median error is 26% (0.08 eV), more often too high than too low, which misses our mark of 20%. Between cases that share an adatom or a substrate and differ by over 0.1 eV, it has the right order in 169 of 186 pairs, with a mean error of 47% of the mean difference. The measurements have errors too, and those of different laboratories sometimes differ severalfold. Only 9 of them aren't on metals (Ge(001), Si(001), TiO2(110), graphene), and there the median error is 31% (0.09 eV), or 26% in PBEsol.", "Against 26 measured adsorption energies of metal atoms, nearly all on metals, r²SCAN+rVV10's median error is 26% (0.53 eV; always guessing the measured median gives 15%), and it binds too strongly in 21. That misses our mark of 10%.", "A harder search from other starts, begun on another potential, was made for 19 random cases of this sort (4 slower ones, on the less symmetric faces above all, had not ended, and may do worse). It changed 1 of 18 barriers by over 0.03 eV (+0.12 eV), and 3 more had a value in only one of the searches. Rearranged structures are only met by chance, and it met one over 0.1 eV below the usual search's lowest in 4 of those cases. In one its lowest site was 0.1 eV (3%) lower.", "Thicker or wider slabs of this sort weren't tried with an adatom."], "meanings": "An adsorption energy is from the clean slab and the free atom, and is negative where the atom binds. A barrier for hopping is the highest saddle on the lowest route that was found from the adatom's lowest site to a copy of it, less that site's energy. A structure counts as rearranged, and not as a site, if an atom of the slab has left its place, or if the adatom lies over 2 Å below where it would touch the slab from above (by covalent radii).", "doubts": ["Some of these results are doubtful; see the notes after them."], "energies_eV": {"barrier for hopping, in the easiest direction": {"r²SCAN+rVV10": 0.12, "rev-vdW-DF2": 0.101, "RPBE": 0.083}, "adsorption energy": {"r²SCAN+rVV10": -1.266, "rev-vdW-DF2": -1.248, "RPBE": -0.924}}, "agreement_between_methods": ["The barrier for hopping spans 0.037 eV among these 3 methods, or 37% of their mean size.", "The adsorption energy spans 0.342 eV among these 3 methods, or 30% of their mean size.", "They agree on the sign of each energy that more than one of them gives."], "rates_per_second": {"about": "At 25, 100, 250 and 400 °C, for crossing one copy of that saddle from the site that its barrier counts from, by transition-state theory with no tunnelling or recrossing. Every method takes r²SCAN+rVV10's prefactors, which treat the adatom alone, on a held slab, as a quantum harmonic oscillator. The prefactors haven't been checked against measurements, and an error of 0.1 eV in a barrier changes a rate 49-fold at 25 °C and 5.6-fold at 400 °C.", "hopping, in the easiest direction": {"prefactor": "1.2e12, 1.2e12, 1.2e12, 1.2e12 (from vibrations of 1.6, 1.6 and 5.7 THz at the site, and 2.5 and 4.8 THz across the saddle)", "note": "The barrier is under 3 kT from 100 °C in RPBE, and from 250 °C in r²SCAN+rVV10 and rev-vdW-DF2. The motion is then no longer by separate hops, and the rate is only a scale.", "r²SCAN+rVV10": "1.2e10, 3.0e10, 8.6e10, 1.6e11", "rev-vdW-DF2": "2.4e10, 5.4e10, 1.3e11, 2.2e11", "RPBE": "4.9e10, 9.4e10, 2.0e11, 3.0e11", "fastest_over_slowest": "4.2, 3.2, 2.3, 1.9"}}, "routes_in_r²SCAN+rVV10": {"barrier for hopping, in the easiest direction": "Routes of this height span the whole plane. On the corrected potential one of them has 1 move, of 3.1 Å, and advances by (3.1, 0.0) Å."}, "sites_and_saddles_in_r²SCAN+rVV10": {"lowest site": {"nearest_neighbours_A": "1 C at 2.46, 4 Ta at 3.47", "height_over_the_clean_slab's_outermost_atom_A": 2.49, "most_displaced_atom_of_the_slab": "C, by 0.03 Å", "adatom's_Bader_charge_e": 0.75, "adatom's_Hirshfeld_moment_muB": 0.0, "change_in_the_work_function_eV": -0.93, "atoms_around_the_adatom_A": "Na 0.00 0.00 0.00; C 0.00 0.00 -2.46; Ta 1.58 1.58 -2.65; Ta -1.58 1.58 -2.65; Ta 1.58 -1.58 -2.65; Ta -1.58 -1.58 -2.65; C 0.00 3.15 -2.48; C 3.15 0.00 -2.48; C -3.15 0.00 -2.48; C 0.00 -3.16 -2.48"}, "saddle of the hop": {"energy_over_the_lowest_site_eV": 0.12, "nearest_neighbours_A": "1 C at 2.87, 1 C at 2.96, 1 Ta at 3.12, 1 Ta at 3.14", "height_over_the_clean_slab's_outermost_atom_A": 2.52, "most_displaced_atom_of_the_slab": "C, by 0.06 Å", "adatom's_Bader_charge_e": 0.74, "adatom's_Hirshfeld_moment_muB": 0.0, "change_in_the_work_function_eV": -1.02, "adatom's_rough_share_of_the_motion_along_the_path": 0.95, "atoms_around_the_adatom_A": "Na 0.00 0.00 0.00; C -0.02 -1.50 -2.45; C -0.02 1.65 -2.46; Ta 1.58 0.08 -2.69; Ta -1.61 0.08 -2.69; C 3.14 -1.50 -2.52; C -3.17 -1.50 -2.52"}}, "clean_surface": {"work_function_eV": {"r²SCAN+rVV10": 3.59, "rev-vdW-DF2": 3.88, "RPBE": 3.41}, "top_layer's_d_band_centre_from_the_Fermi_level_eV": {"r²SCAN+rVV10": {"Ta": 0.7}}}, "free_atom": {"moment_muB": {"r²SCAN+rVV10": 1.0, "rev-vdW-DF2": 1.0, "RPBE": 1.0}}, "notes_on_the_results": {"doubts": ["For the saddle of the hop, the program warned in r²SCAN+rVV10 that some electron density remains in the middle of the vacuum.", "For the lowest site and saddle of the hop, the program warned in rev-vdW-DF2 that some electron density remains in the middle of the vacuum.", "For the lowest site and saddle of the hop, the program warned in RPBE that some electron density remains in the middle of the vacuum."]}, "run_times": ["r²SCAN+rVV10 relaxation of a clean slab (72 atoms): 499 s on 16 vCPUs (AMD EPYC).", "search for sites and paths on the learned potential PET-MAD-S v1.6.0 (73 atoms): 52 s on 8 vCPUs (Intel Xeon).", "r²SCAN+rVV10 single points that steer the search in the DFT code, 2 runs (73 atoms): 14 to 20 s each on one H100.", "search for sites and paths on the learned potential PET-OMAD-S v1.0.0, corrected to the DFT points so far, 2 runs (73 atoms): 111 to 205 s each on 8 vCPUs (AMD EPYC, Intel Xeon).", "r²SCAN+rVV10 points that settle a minimum, and its search for lower states, in the DFT code (73 atoms): 50 s on one H100.", "r²SCAN+rVV10 points that settle a saddle, and its search for lower states, in the DFT code (73 atoms): 67 s on one H100.", "r²SCAN+rVV10 single point of a clean slab, with the search for lower states, in the DFT code (72 atoms): 606 s on 16 vCPUs (Intel Xeon).", "r²SCAN+rVV10 states of a free atom in the DFT code (1 atoms): 26 s on 8 vCPUs (AMD EPYC).", "r²SCAN+rVV10 single points for the adatom's vibrations in the DFT code, 2 runs (73 atoms): 25 to 26 s each on one H100.", "rev-vdW-DF2 relaxation of a clean slab, 2 runs (72 atoms): 44 to 298 s each on 16 vCPUs (AMD EPYC).", "rev-vdW-DF2 single point of a clean slab, with the search for lower states, in the DFT code (72 atoms): 289 s on 16 vCPUs (AMD EPYC).", "rev-vdW-DF2 states of a free atom in the DFT code (1 atoms): 87 s on 8 vCPUs (Intel Xeon).", "rev-vdW-DF2 points that settle a minimum, and its search for lower states, in the DFT code (73 atoms): 39 s on one H100.", "rev-vdW-DF2 points that settle a saddle, and its search for lower states, in the DFT code (73 atoms): 83 s on one H100.", "RPBE relaxation of a clean slab, 2 runs (72 atoms): 25 to 300 s each on 16 vCPUs (AMD EPYC).", "RPBE single point of a clean slab, with the search for lower states, in the DFT code (72 atoms): 260 s on 16 vCPUs (AMD EPYC).", "RPBE states of a free atom in the DFT code (1 atoms): 10 s on 8 vCPUs (AMD EPYC).", "RPBE points that settle a minimum, and its search for lower states, in the DFT code (73 atoms): 37 s on one H100.", "RPBE points that settle a saddle, and its search for lower states, in the DFT code (73 atoms): 122 s on one H100."]}